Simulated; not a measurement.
{"material": "amorphous Fe₇₅B₂₅", "nominal_atomic_percent": {"B": 25.0, "Fe": 75.0}, "how_its_cells_were_made": "The learned potential PET-OMat-S 1.0 cooled 4 melts of about 100 atoms (starting temperature 2300 to 2800 K) at 64 to 77 K/ps, with its pressure corrected to DFT's, to 45% of their starting temperature, and then to 300 K in a few ps. VASP, in r²SCAN at one k-point, with collinear spin from a ferromagnetic start, then relaxed each glass's atoms and volume at 0 K. So fast a quench leaves more disorder than a real glass has, and the composition may really crystallise or unmix.", "cell": "Number 2 of 4. One cell's values scatter about the glass's.", "atoms_in_the_cell": {"B": 26, "Fe": 77}, "structure": {"method": "A learned potential's quench, relaxed in r²SCAN by VASP.", "cubic_cell_side_angstrom": 10.168, "positions_angstrom": {"B": [[5.65, 10.11, 2.17], [1.45, 1.93, 7.98], [2.5, 9.51, 7.52], [10.1, 7.99, 4.73], [2.3, 8.1, 2.52], [5.29, 3.48, 0.53], [3.05, 8.39, 0.99], [7.98, 5.25, 3.03], [6.99, 8.79, 2.27], [4.07, 9.34, 8.53], [0.4, 6.79, 6.02], [4.92, 8.11, 4.51], [7.26, 6.36, 5.76], [6.34, 3.3, 6.13], [8.92, 1.56, 6.97], [8.72, 4.12, 4.3], [10.15, 4.55, 9.6], [10.16, 9.21, 9.48], [3.86, 0.97, 4.81], [8.09, 1.39, 1.11], [7.41, 6.57, 8.82], [7.12, 7.25, 7.22], [7.65, 10.12, 4.96], [3.44, 7.62, 5.43], [1.03, 6.64, 2.41], [5.14, 6.33, 1.53]], "Fe": [[6.58, 6.98, 3.46], [1.02, 1.07, 10.02], [1.06, 5.18, 0.96], [7.39, 0.09, 7.01], [4.29, 6.04, 3.83], [9.82, 2.75, 8.45], [7.77, 2.03, 5.15], [2.64, 3.47, 7.16], [6.77, 9.88, 0.49], [0.49, 2.42, 6.15], [4.09, 3.66, 2.45], [6.49, 5.08, 7.3], [9.93, 0.9, 2.19], [7.22, 2.93, 10.09], [4.36, 9.52, 6.35], [6.18, 4.67, 2.07], [5.71, 0.68, 8.64], [3.93, 1.12, 2.77], [0.58, 8.98, 3.13], [9.03, 8.5, 6.32], [6.02, 5.31, 9.84], [7.23, 2.44, 7.75], [9.52, 6.67, 9.68], [0.51, 4.7, 5.24], [7.62, 0.6, 2.96], [10.0, 4.8, 2.85], [4.29, 7.32, 9.98], [6.71, 4.71, 4.64], [8.37, 5.06, 0.94], [4.97, 3.21, 8.57], [2.2, 9.15, 9.45], [2.07, 6.2, 9.21], [4.36, 9.96, 0.39], [3.68, 2.14, 0.4], [1.7, 0.89, 3.95], [3.17, 9.2, 4.09], [0.95, 7.91, 0.79], [1.69, 6.95, 4.26], [5.18, 6.72, 6.12], [0.0, 2.62, 3.81], [5.64, 10.1, 4.24], [2.13, 4.83, 3.33], [2.52, 5.88, 6.2], [3.02, 6.42, 1.72], [2.19, 10.15, 1.67], [8.64, 0.8, 9.27], [4.17, 5.47, 8.13], [0.33, 0.16, 7.68], [9.13, 7.0, 2.14], [7.94, 3.03, 2.63], [2.34, 0.94, 6.22], [6.69, 8.43, 5.57], [0.71, 7.81, 7.97], [8.97, 9.18, 1.05], [8.26, 8.59, 8.68], [1.85, 3.42, 9.51], [8.6, 3.92, 6.37], [4.82, 1.83, 6.48], [9.66, 2.94, 0.78], [3.23, 1.14, 8.45], [8.41, 8.68, 3.78], [5.9, 1.88, 1.6], [5.79, 8.19, 8.38], [4.52, 4.29, 5.83], [8.3, 4.57, 8.79], [2.87, 2.91, 4.65], [6.93, 7.34, 0.67], [8.87, 6.28, 4.64], [1.58, 8.71, 5.85], [8.91, 6.3, 7.24], [4.72, 8.3, 2.3], [3.68, 4.72, 0.3], [9.72, 0.34, 5.09], [0.62, 4.96, 7.63], [5.53, 2.6, 4.11], [1.77, 2.67, 1.95], [3.33, 7.63, 7.61]]}}, "density": {"method": "The volume that VASP's r²SCAN gave after the learned potential's quench.", "known_error": "Against 31 measured amorphous metals it was 3% high on average, and its root-mean-square error in a change was 9%.", "g_per_cm3": 7.24}}